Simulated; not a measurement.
{"formula": "CaNi", "space_group": "P6_3/mmc", "property": "magnetic ground state among collinear orders", "method": {"name": "r²SCAN+rVV10", "program": "dft", "known_error": "On metals of V to Ni other than oxides and halides in our tests, it told rightly whether a magnet has a net moment or is an antiferromagnet in 82 of 96, made strong magnets' net moments 14% too large on average, and gave moments to 13 of 22 that have no magnetic order. Its competing phases and elements may have used any of our builds. Put on one zero, their energies agreed within 0.13 meV per atom in nine of ten, but about one magnetic run in fifty ended in another state."}, "notes": ["The moments are spins alone, and a site's is that within a sphere whose radius is about 0.4 of its atom's shortest bond.", "A label such as Ni1 counts that element's sites, in the structure's order.", "The polarisation is averaged over about 0.1 eV.", "Moments that are too large can reverse the polarisation's sign, as they do in iron.", "In our tests, without rVV10, r²SCAN made most magnetic metals' net moments too large, a few by over half. A weak moment can be several times too large, and even a large one may not be real."], "caution": "Some of these results are doubtful; see the notes after them.", "structure": {"cell": {"a": 3.918, "c": 14.636}, "sites": [["Ca", "4f", "1/3", "2/3", 0.6209], ["Ni", "2b", 0, 0, 0.25], ["Ni", "2c", "1/3", "2/3", 0.25]], "relaxed_in": "r²SCAN+rVV10", "starting_structure": "a calculated one from the Alexandria database"}, "values": {"magnetic_order": "ferromagnetic", "kind_of_order_is_decided_in_this_method": false, "net_moment_μB_per_formula_unit": 0.1, "magnetisation_T": 0.025, "site_moments_μB": {"Ni1": 0.14, "Ni2": 0.14}, "spin_polarisation_at_fermi_level_percent": 29, "list_of_orders": [{"order": "spins opposed in half of the Ni1–Ni1 pairs at 7.31 Å", "energy_meV_per_magnetic_atom": -0.1}, {"order": "spins opposed in all of the Ni1–Ni1 pairs at 7.31 Å", "energy_meV_per_magnetic_atom": -0.1}, {"order": "parallel spins", "energy_meV_per_magnetic_atom": 0}, {"order": "no moments", "energy_meV_per_magnetic_atom": 2.9}]}, "ground_state": {"method": "r²SCAN+rVV10", "program": "dft", "energy_above_hull_meV_per_atom": 7}, "notes_on_the_results": {"notes": ["By their coarse meshes of k-points, the list's energies can be several meV off.", "The magnetic order is undecided, since the lowest states are too close to rank with confidence. The values are for one of them. DFT often gives a metal weak moments that the real one lacks, so this one's may not be real.", "This is the lowest state found from 15 collinear starts. The list's distances and energies, per Ni, are from rougher runs with fewer k-points, on the structure relaxed from parallel spins. The differences below zero are too small for those runs to tell, and the lowest had no final run."]}}